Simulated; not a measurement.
{"formula": "Rb3AgMn2Br8", "space_group": "P-3m1", "property": "band gap", "method": {"name": "HSE06, without phonons or spin–orbit coupling", "program": "dft", "known_error": "We have no test on such magnets, and in our tests on 44 magnetic insulators of 3d metals HSE06 missed the measured gap by 0.7 eV on average."}, "notes": ["Whether the gap is direct is judged in the zone of the magnetic cell, which is twice as large as the crystal's primitive cell and folds its bands.", "Excitations within a partly filled d shell can absorb light far below this gap.", "The remaining notes are on the crystal's structure and ground state.", "r²SCAN+U+rVV10 can choose the wrong magnetic order, or give one to a crystal that really has none."], "structure": {"cell": {"a": 7.588, "c": 9.651}, "sites": [["Rb", "1a", 0, 0, 0], ["Rb", "2d", "1/3", "2/3", 0.3959], ["Ag", "1b", 0, 0, 0.5], ["Mn", "2d", "1/3", "2/3", 0.8063], ["Br", "2d", "1/3", "2/3", 0.0587], ["Br", "6i", 0.1629, 0.8371, 0.6887]], "relaxed_in": "r²SCAN+U+rVV10 (U = 1.7 eV on Mn)", "starting_structure": "a calculated one from the Alexandria database"}, "values": {"band_gap_eV": 3.68, "gap_type": "indirect, but nearly direct", "least_direct_gap_eV": 3.71, "sizes_of_the_largest_moments_within_atomic_spheres_μB": {"Mn": 4.37}}, "ground_state": {"method": "r²SCAN+U+rVV10", "program": "dft", "energy_above_hull_meV_per_atom": 64, "band_gap_eV": 2.97, "magnetic_order": "antiferromagnetic"}, "run_times": {"this_property": ["HSE06 single point with band energies (28 atoms, 8 k-points, bands at 4 k-points, spin-polarised): 96 s on 32 vCPUs (Intel Xeon)."]}}